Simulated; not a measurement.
{"formula": "Sr6YRh(BO3)6", "space_group": "R-3", "property": "point defect", "of": {"defect": "Mn on Rh's site"}, "method": {"name": "r²SCAN supercell at one k-point, searched from several starting structures in PBEsol, corrected for its size, and set against HSE06's band edges", "program": "VASP 6.6.1, with our DFT code for the band edges and the permittivity, and pydefect 0.10.1 for the correction", "known_error": "Twenty-nine levels of Ti to Cu, nearly all in tetrahedral semiconductors, were 0.2 eV from measured ones on average, but both in gaps of over 3.5 eV were 0.8 too high; formation energies were 0.5 eV off for Schottky and Frenkel pairs, nearly all in halides, and a like calculation of neutral oxygen vacancies was 0.8 eV off."}, "notes": ["Charges from +4 to −2 were calculated, in a supercell of 128 atoms whose images lie 12.2 Å apart. There, at one mean-value k-point, away from Γ, VASP relaxed 35 defect structures with PBEsol, and then, with r²SCAN, the best at each charge that the defect held. A relaxation stops, often at its first step in the second functional, once it is predicted to gain under 4 meV more in the first or 8 meV in the second, and that gain is counted. One that runs out of steps may have up to 50 meV left. The size correction (after Kumagai and Oba) uses a static permittivity of 10.1 to 10.3 by axis.", "Only the nearest neighbours are listed, so longer bonds may be left out.", "The remaining notes are on the crystal's structure and ground state.", "In our tests on compounds of Rh, Ir, Pd, Pt or Au with oxygen or a halogen, the gap in r²SCAN was typically 30 to 50% narrower than HSE06's, which may itself be too wide."], "caution": "Some of these results are doubtful; see the notes after them.", "structure": {"cell": {"a": 12.231, "c": 9.116}, "sites": [["Sr", "18f", 0.0427, 0.4708, 0.3034], ["Y", "3a", 0, 0, 0], ["Rh", "3b", 0, 0, 0.5], ["B", "18f", 0.0562, 0.1928, 0.2408], ["O", "18f", 0.0071, 0.2631, 0.1873], ["O", "18f", 0.0322, 0.8726, 0.1534], ["O", "18f", 0.0419, 0.1631, 0.3895]], "relaxed_in": "r²SCAN", "starting_structure": "a calculated one from the Materials Cloud three-dimensional crystals database, as copied in the data set Massive Atomic Diversity"}, "values": {"stable_charges": null, "transition_levels": null, "formation_energy_with_fermi_level_at_valence_band_top_eV": null, "formation_energy_with_fermi_level_in_mid_gap_eV": null}, "ground_state": {"method": "r²SCAN", "program": "our DFT code", "energy_above_hull_meV_per_atom": 0, "magnetic_order": "none"}, "notes_on_the_results": {"notes": ["The band edges are HSE06's, by our DFT code, 4.4 eV apart. Aligned by the mean electrostatic potential, HSE06's valence-band top lies 1.10 eV below r²SCAN's, and its conduction-band bottom 0.54 eV above r²SCAN's, whose gap is 2.75 eV with the supercell's settings. Unless it is said below, a deep level stays put while those edges move, so its depth changes by that edge's shift.", "The defect's levels aren't settled, since at a charge of +4, +3, +2, +1 and −2 a run didn't finish or didn't settle.", "The study goes on without counting those runs of the defect, so none of the numbers below is settled. That leaves no calculated state at a charge of +4, +3 and +2, though one there may be stable. It may lie far lower, so any formation energy below may be far too high, and any charge beyond those that were calculated is a guess. As the Fermi level rises through the gap, the defect's charge goes from +1 to 0, then −1, then −2. (+1/0) lies 1.79 eV above the valence-band top and 2.60 eV below the conduction-band bottom. (0/−1) lies 2.55 eV above the valence-band top and 1.85 eV below the conduction-band bottom. (−1/−2) lies 3.37 eV above the valence-band top and 1.03 eV below the conduction-band bottom.", "At a charge of +1, with three unpaired electrons and 96% of the atoms' spin on one Mn, it has 6 O at 1.91 Å, where Rh had 6 O at 2.06 Å. At a charge of 0, with four unpaired electrons and 95% of the atoms' spin on one Mn, it has 6 O at 1.95 to 2.17 Å, where Rh had 6 O at 2.06 Å. At a charge of −1, with five unpaired electrons and 95% of the atoms' spin on one Mn, it has 6 O at 2.16 Å, where Rh had 6 O at 2.06 Å. At a charge of −2, with four unpaired electrons and 78% of the atoms' spin on one Mn, it has 6 O at 2.16 Å, where Rh had 6 O at 2.06 Å.", "Formation energy, not settled: −0.25 eV with the Fermi level in mid-gap (−2.04 eV at the valence-band top and −3.12 eV at the conduction-band bottom), under the conditions of growth that favour the defect most, with chemical potentials, counted from the elements at 0 K, of −2.58 eV for Mn and 0.00 eV for Rh, in equilibrium with elemental Rh, solid Sr₃(BO₃)₂ from the Materials Project, solid SrB₂O₄ (structure by analogy), solid YBO₃ (structure by analogy) and solid YMn₂O₅ from the Materials Project. Where the energy is below zero, the defect would form until it had moved the Fermi level.", "At a charge of −1 the defect can capture a hole from the valence-band top, which frees 2.55 eV. Its luminescence isn't settled, since the run at a charge of 0 with the atoms held didn't finish.", "At a charge of +4, +3, +2, +1, 0, −1 and −2 at least one starting structure didn't settle, or rearranged the whole cell, and is left out. Where Mn has a partly filled d or f shell, its levels are less sure, since r²SCAN misplaces such a shell."]}, "run_times": {"this_property": ["Our DFT code, r²SCAN single point (32 atoms, 3×3×3 k-mesh): 12 s on 4 vCPUs (AMD EPYC).", "Our DFT code, HSE06 single point with band energies (32 atoms, 3×3×3 k-mesh, bands at 2 k-points): 1.7 min on 16 vCPUs (AMD EPYC).", "Our DFT code, r²SCAN single point with band energies (32 atoms, 4×4×4 k-mesh, bands at 4 k-points): 8 s on 16 vCPUs (AMD EPYC).", "Our DFT code, r²SCAN DFPT Γ-point phonons, permittivity and Born charges with their ground state (32 atoms, 54 k-points, further k-points of its own for the field's response): 95 s on 16 vCPUs (AMD EPYC).", "pydefect, finite-size charge corrections, 16 runs: 2 to 3 s each on 4 vCPUs, summing to 35 s.", "Its runs, timed or not, include those on the perfect crystal, and any on an element, but not those behind its hull of competing phases."]}}